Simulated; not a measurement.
{"formula": "NaBaZr2F11", "space_group": "I4_1/a", "property": "electric field gradients and quadrupole couplings", "method": {"name": "r²SCAN", "program": "dft", "known_error": "In our tests on 74 crystals, 83 quadrupole couplings of various elements lay typically 10% from the measured ones, and within 25% four times in five, though small ones can be far off."}, "notes": ["The gradients are for atoms at rest. Vzz is the tensor's principal value of largest size. A coupling is the size of eQVzz/h, for the isotope's tabulated quadrupole moment Q (Stone, IAEA, INDC(NDS)-0833, 2021). A site's number counts its element's sites in the structure's order.", "The remaining notes are on the crystal's structure and ground state.", "The gap of a halide in r²SCAN is typically 25 to 35% too narrow, by our tests."], "caution": "Some of these results are doubtful; see the notes after them.", "values": {"sites": {"Na": {"Vzz_1e21_V_per_m2": 1.29, "asymmetry": 0.35, "Vzz_axis": "at right angles to c", "isotope": "23Na", "quadrupole_coupling_size_MHz": 3.23, "highest_NQR_line_MHz": 1.65}, "Ba": {"Vzz_1e21_V_per_m2": -5.91, "asymmetry": 0.97, "isotope": "137Ba", "quadrupole_coupling_size_MHz": 33.7, "highest_NQR_line_MHz": 19.3}, "Zr": {"Vzz_1e21_V_per_m2": 8.17, "asymmetry": 0.33, "isotope": "91Zr", "quadrupole_coupling_size_MHz": 34.8, "highest_NQR_line_MHz": 10.2}, "F1": {"Vzz_1e21_V_per_m2": 10.6, "asymmetry": 0.14}, "F2": {"Vzz_1e21_V_per_m2": 5.24, "asymmetry": 0.51}, "F3": {"Vzz_1e21_V_per_m2": 5.18, "asymmetry": 0.74}, "F4": {"Vzz_1e21_V_per_m2": 5.92, "asymmetry": 0.28}, "F5": {"Vzz_1e21_V_per_m2": 5.73, "asymmetry": 0.35}, "F6": {"Vzz_1e21_V_per_m2": 5.25, "asymmetry": 0.06}}}, "structure": {"origin_choice": 2, "cell": {"a": 8.233, "c": 23.578}, "sites": [["Na", "8e", 0, 0.25, 0.0105], ["Ba", "8e", 0, 0.25, 0.5364], ["Zr", "16f", 0.1395, 0.0357, 0.8747], ["F", "8e", 0, 0.25, 0.3769], ["F", "16f", 0.0693, 0.0462, 0.0759], ["F", "16f", 0.0724, 0.0377, 0.1766], ["F", "16f", 0.1142, 0.4393, 0.4533], ["F", "16f", 0.1114, 0.4316, 0.2984], ["F", "16f", 0.1162, 0.442, 0.6252]], "relaxed_in": "r²SCAN", "starting_structure": "a measured one from the Crystallography Open Database"}, "ground_state": {"method": "r²SCAN", "program": "dft", "energy_above_hull_meV_per_atom": 0, "magnetic_order": "none"}, "notes_on_the_results": {"notes": ["Where the asymmetry is near 1, Vzz's sign and axis say little."]}, "run_times": {"this_property": ["r²SCAN single point with electric field gradients (60 atoms, 75 k-points): 21 s on 16 vCPUs (AMD EPYC)."]}}